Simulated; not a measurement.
{"formula": "NiGa2O4", "space_group": "Imma", "property": "altermagnetism and spin splitting", "method": {"name": "r²SCAN+U (U = 2.4 eV on Ni)", "program": "dft", "known_error": "Its classing of a given order agreed with a second analysis for all 137 antiferromagnets in our tests, so it is as sure as the calculated order and structure."}, "notes": ["These values belong to the calculated collinear order, which may well not be the real one, and another order would have others.", "In the calculated order, spins are opposed in all of the Ni–Ni pairs at 3.50 Å and in none at 3.73 Å. The real crystal's pattern can be another.", "The remaining notes are on the crystal's structure and ground state.", "In our tests on oxides of divalent Mn or Ni, the gap in r²SCAN with a U was mostly too narrow, by up to 1.8 eV.", "r²SCAN+U can choose the wrong magnetic order, or give one to a crystal that really has none.", "With a U, an order of the d orbitals can distort a crystal far more than it really does."], "caution": "The crystal's structure or ground state is in some doubt; see the notes after the results.", "values": {"is_altermagnet": false, "largest_spin_moment_within_a_sphere_μB": 1.68, "best_other_order_less_best_altermagnet_meV_per_magnetic_atom": -2.9}, "structure": {"cell": {"a": 5.865, "b": 6.04, "c": 8.178}, "sites": [["Ni", "4e", 0, 0.25, 0.6334], ["Ga", "4a", 0, 0, 0], ["Ga", "4c", 0.25, 0.25, 0.25], ["O", "8h", 0, 0.0306, 0.2413], ["O", "8i", 0.2259, 0.25, 0.0069]], "relaxed_in": "r²SCAN+U (U = 2.4 eV on Ni)", "starting_structure": "a calculated one from the Materials Project"}, "ground_state": {"method": "r²SCAN+U", "program": "dft", "energy_above_hull_meV_per_atom": 97, "magnetic_order": "antiferromagnetic"}, "notes_on_the_results": {"notes": ["It isn't an altermagnet, since a translation takes one spin's atoms to the other's, which makes the two spins' bands the same at every k-point. Of the orders that were searched, the best altermagnet lies 2.9 meV per Ni higher. That compares the best order of each sort on the structure and k-points of the search's rougher runs, and so leaves out what each gains by relaxing.", "The remaining notes are on the crystal's structure and ground state.", "The crystal's relaxation began in space group I4_1/amd with 14 atoms in the primitive cell, and didn't keep that symmetry.", "The crystal lies 97 meV per atom above another structure of this formula, one from OQMD in space group P4_122."]}}